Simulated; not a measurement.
{"formula": "RbPaGeO5", "space_group": "C2/c", "property": "effective masses", "method": {"name": "r²SCAN without spin–orbit coupling or phonons, as the bare bands' conductivity masses, averaged over each edge's carriers at 300 K", "program": "The DFT code and BoltzTraP2 26.3.1"}, "notes": ["A carrier's mass is the harmonic mean over directions.", "The distance to the next band is the least at one k-point, among the states within 0.1 eV of the edge.", "A density-of-states mass gives the effective density of states at 300 K, and can lie under the conductivity mass where a band isn't parabolic.", "Values are capped at 50 mₑ. A heavier mass is only rough, and the interpolation's noise can make it far too light.", "In reality an actinide's 5f bands are much changed by spin–orbit coupling and by correlation, which are left out, so the figures for any edge that is made of them are only a rough guide.", "Coordinates of k are in the reciprocal axes of the conventional cell.", "The remaining notes are on the crystal's structure and ground state.", "Few compounds of Pa have been made, so a missing competing phase is likelier than usual.", "Where empty 5f levels set the gap, that in r²SCAN can be far narrower than a hybrid functional's, and we haven't tested it against measurement.", "With spin–orbit coupling a gap in r²SCAN is usually too narrow, so it needn't be nearer the real one than the gap without."], "caution": "Some of these results are doubtful; see the notes after them.", "structure": {"cell": {"a": 7.477, "b": 9.88, "c": 8.087, "beta": 115.4}, "sites": [["Rb", "4e", 0, 0.3344, 0.25], ["Pa", "4a", 0, 0, 0], ["Ge", "4e", 0, 0.6886, 0.25], ["O", "4e", 0, 0.0604, 0.25], ["O", "8f", 0.0805, 0.2062, 0.6181], ["O", "8f", 0.1945, 0.4189, 0.8908]], "relaxed_in": "r²SCAN", "starting_structure": "a calculated one from the Alexandria database"}, "values": {"electron_mass_mₑ": "over 50", "electron_masses_by_direction_mₑ": {"along c": "over 50", "normal to the bc plane": "over 50", "along b": "over 50"}, "electron_density_of_states_mass_mₑ": 33, "effective_density_of_conduction_states_at_300_K_per_cm3": 4.7e+21, "conduction_bottom_at": "zone-boundary point k = (0.5, 0.5, 0)", "distance_to_the_next_conduction_band_eV": 0.0, "hole_mass_mₑ": 2.7, "hole_masses_by_direction_mₑ": {"at 4° from c": 1.1, "at 4° from the normal to the bc plane": 11, "along b": 14}, "hole_density_of_states_mass_mₑ": 8.3, "effective_density_of_valence_states_at_300_K_per_cm3": 5.9e+20, "valence_top_at": "zone-boundary point k = (0, 1, 0)", "distance_to_the_next_valence_band_eV": 0.2}, "ground_state": {"method": "r²SCAN", "program": "dft", "energy_above_hull_meV_per_atom": 17, "magnetic_order": "none"}, "notes_on_the_results": {"notes": ["Electrons, whose edge lies at the zone-boundary point k = (0.5, 0.5, 0): 57 mₑ along c, 150 normal to the bc plane and 470 along b, with a harmonic mean of 110. Their density-of-states mass, with all bands and valleys, is 32.6 mₑ. At the edge's own wavevector, the next band lies 0.07 eV higher. Among the states within 0.1 eV of the edge, that vertical distance falls to zero.", "The valence band comes within 0.02 eV of its top at the zone-boundary point k = (0.5, 0.5, 0) too.", "A check of the slopes at some points suggests that the interpolation makes the electrons about 9% too heavy."], "on_the_method": {"known_error": "We have no test on bands as narrow as its electrons', whose masses depend strongly on the functional, and whose real carriers often hop as small polarons."}}, "run_times": {"this_property": ["r²SCAN single point with band energies, 5 runs (16 atoms, 36 k-points): from 9 s (bands at 72 k-points) to 31 s (bands at 320 k-points) on 16 vCPUs (Intel Xeon), summing to 1.7 min.", "r²SCAN single point with band energies (16 atoms, 36 k-points, bands at 1 k-point): 23 s on 4 vCPUs (Intel Xeon).", "BoltzTraP2, band interpolation and Boltzmann transport (16 atoms, 10 bands, 607 irreducible k-points): 10 s on 4 vCPUs (AMD EPYC).", "Together these used 30 vCPU-minutes."]}}